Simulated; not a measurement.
{"formula": "Ag4BiF8", "space_group": "R-3m", "property": "band gap", "method": {"name": "HSE06, without phonons or spin–orbit coupling", "program": "The DFT code, with its own PAW data", "known_error": "We have no test on such magnets, and in our tests on 44 magnetic insulators of 3d metals HSE06 missed the measured gap by 0.7 eV on average."}, "notes": ["Spin–orbit coupling, which is left out, may narrow or close this gap.", "In our tests on 266 insulators with bismuth, it took 0.45 eV off the gap in the median, and up to 1.7.", "HSE06 with spin–orbit coupling isn't set up here for magnets.", "The remaining notes are on the crystal's structure and ground state.", "Without a U, r²SCAN can turn an insulating oxide or halide with moments into a metal.", "r²SCAN can give a metal moments that are too large, or that the real one lacks, and can choose the wrong order."], "caution": "The crystal's structure or ground state is in some doubt; see the notes after the results.", "structure": {"cell": {"a": 6.82, "c": 17.739}, "sites": [["Ag", "3a", 0, 0, 0], ["Ag", "9e", 0.5, 0, 0], ["Bi", "3b", 0, 0, 0.5], ["F", "6c", 0, 0, 0.2802], ["F", "18h", 0.152, 0.848, 0.5803]], "relaxed_in": "r²SCAN", "starting_structure": "a calculated one from the Alexandria database"}, "values": {"band_gap_eV": 0.11, "gap_type": null, "least_direct_gap_eV": null, "band_gap_with_spin_orbit_eV": null, "sizes_of_the_largest_moments_within_atomic_spheres_μB": {"Ag": 0.23, "F": 0.12}}, "ground_state": {"method": "r²SCAN", "program": "dft", "energy_above_hull_meV_per_atom": 138, "band_gap_eV": 0.0, "band_gap_with_spin_orbit_eV": 0.0, "magnetic_order": "ferromagnetic", "kind_of_order_is_decided_in_this_method": false}, "notes_on_the_results": {"notes": ["By itself the majority spin has a gap of 3.84 eV, and the minority spin one of 0.11.", "The band edges were sought over the whole zone, but the least direct gap wasn't.", "HSE06's state is the lowest that the DFT code found in a search among other orbitals, spin states and valences, in the ground state's cell and magnetic order.", "It lies 1.7 meV per atom below the state that HSE06 reaches without a search, which has no gap.", "So the result hangs on a very small difference in energy.", "Its orbitals appear to be complex ones, which carry currents even without spin–orbit coupling, since the DFT code gave up the symmetry between k and −k for them.", "Exact exchange can favour those in a structure that is held symmetric, whereas a distortion might favour real orbitals, with another gap.", "The search can miss a lower state, and doesn't try orders of the charges or orbitals that need a larger cell.", "The gap is from a k-mesh of 64 points, and is 6% narrower on one of 216.", "The remaining notes are on the crystal's structure and ground state.", "The magnetic order is undecided, since the lowest states are too close to rank with confidence.", "The ground state's Fermi level lies about 0.1 eV below a gap of about 1.9 eV, with 1 hole between them for every 13 atoms."]}, "run_times": {"this_property": ["HSE06 single point (13 atoms, 4×4×4 k-mesh, spin-polarised): 31 s on 16 vCPUs (Intel Xeon).", "HSE06 search for a lower state of the electrons (13 atoms, 4×4×4 k-mesh, spin-polarised): 9.2 min on 16 vCPUs (Intel Xeon).", "HSE06 single point with a search for the band edges (13 atoms, 4×4×4 k-mesh, spin-polarised): 5.1 min on 16 vCPUs (Intel Xeon).", "HSE06 single point with a search for the band edges, on a denser k-mesh (13 atoms, 6×6×6 k-mesh, spin-polarised): 7.4 min on 16 vCPUs (Intel Xeon).", "Together these used 5.9 vCPU-hours."]}}